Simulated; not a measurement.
{"formula": "Ta2MoMn", "space_group": "Fm-3m", "property": "orbital make-up of the electronic states", "method": {"name": "r²SCAN, with Löwdin's projections of the states", "program": "our DFT code", "known_error": "In our tests on 61 crystals, our DFT code and VASP agreed within 0.05 eV on a centre and 1 point on a share nine times in ten, but another choice of orbitals often changes a share by 10 to 60% of itself, and typically moves a centre by 0.1 eV, or by 0.3 for an early metal's d and 0.7 for a metal's p."}, "notes": ["Our DFT code projects the states on free atoms' orbitals, made orthogonal by Löwdin's method, and our own script averages over energy, so counts and shares are approximate.", "A shell's centre is the mean energy of the middle 80% of its filled states, over all its element's atoms, and its marks are the means around their 10% and 90% points. Its count includes its share of the bonds, so a formally empty shell has one too.", "Energies are from the Fermi level, and states are counted down to −12 eV, or −17 for Ta 5d and Mo 4d. A shell may have gaps between its marks, so its centre is a mean and needn't be a level. Weight in a distant band can pull a mark far out, and the centre too.", "Densities of states are of both spins, and are converged to about 5%, except beside narrow peaks and in dips. Those at the Fermi level are averaged over about 0.1 eV, so beside a steep edge they take in its tail.", "The rest of the states lies in shells that aren't named, such as most elements' outer s, or in no orbital, as between the atoms. Most metals' empty p shells aren't projected on, so their neighbours' counts and shares take in part of that weight.", "These states are calculated without spin–orbit coupling, which would split Ta 5d.", "The remaining notes are on the crystal's structure and ground state.", "r²SCAN can give a metal moments that are too large, or that the real one lacks, and can choose the wrong order."], "values": {"filled_shells": {"Ta 5d": {"electrons_per_atom": 3.9, "centre_eV": -2.3, "lower_mark_eV": -4.2, "upper_mark_eV": -0.7}, "Mo 4d": {"electrons_per_atom": 5.5, "centre_eV": -2.19, "lower_mark_eV": -4.2, "upper_mark_eV": -0.6}, "Mn 3d": {"electrons_per_atom": 5.9, "centre_eV": -1.58, "lower_mark_eV": -3.3, "upper_mark_eV": -0.4}}, "states_at_the_fermi_level_per_eV_per_atom": 0.4, "mean_states_per_eV_per_atom_in_ranges_from_the_fermi_level": {"−1.5 to 0 eV": 1.33, "−0.3 to 0 eV": 0.71, "0 to 0.3 eV": 0.35, "0 to 1.5 eV": 0.53}, "shares_at_the_fermi_level_percent": {"Mn 3d": 34, "Ta 5d": 26, "Mo 4d": 19, "the rest": 21}, "states_at_the_fermi_level_per_eV_per_atom_of_its_element": {"Ta 5d": 0.21, "Mo 4d": 0.3, "Mn 3d": 0.54}}, "structure": {"cell": {"a": 6.284}, "sites": [["Ta", "8c", 0.25, 0.25, 0.25], ["Mo", "4a", 0, 0, 0], ["Mn", "4b", 0.5, 0.5, 0.5]], "relaxed_in": "r²SCAN", "starting_structure": "a calculated one from the Alexandria database"}, "ground_state": {"method": "r²SCAN", "program": "our DFT code", "energy_above_hull_meV_per_atom": 60, "magnetic_order": "ferromagnetic"}, "notes_on_the_results": {"notes": ["Within 1.5 eV of the Fermi level the density of states, per eV and atom and averaged over about 0.1 eV, is highest (1.67) at −0.90 eV. It stays above half of that from −2.53 to −0.18 eV, which reaches beyond those 1.5 eV. Within 1.5 eV of the Fermi level it is lowest (0.32) at +0.40 eV."]}, "run_times": {"this_property": ["Our DFT code, r²SCAN single point with density of states (4 atoms, 10×10×10 k-mesh, 18×18×18 k-mesh for the density of states, spin-polarised): 26 s on 4 vCPUs (AMD EPYC)."]}}